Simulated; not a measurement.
{"fragment": "O2", "formula": "O2", "face": "Ti₅Si₃(0001)", "about": "Part of a network of reactions for the thermal atomic layer deposition of Ti5Si3 on itself. The slab was cut from the crystal at rev-vdW-DF2's lattice (a = 7.444, c = 5.105 Å), and is 7.7 Å thick, with its lowest 53% of atoms held and Si and Ti outermost. In rev-vdW-DF2 it had the lowest surface energy of 13 endings of 3 low-index faces that aren't polar, each in its smallest cell, at chemical potentials midway between those of the film's equilibria with its two neighbouring solids. It's a magnet in rev-vdW-DF2, with up to 0.3 μB on an atom, and the learned potentials that proposed its structures take no spin. In rev-vdW-DF2's tests of this slab with Cl, CO and an adatom, a finer k-mesh than the energies' moved an energy of adsorption by up to 0.005 eV (0.2%), and more held layers by 0.08 eV (3.8%), where the percentages are of those energies' mean size. The moments lie in the slab's held underside, and the calculated crystal has none. They vary by a few μB a cell with the method and the k-mesh, at little cost in energy. r²SCAN+rVV10 would make the clean slab a stronger magnet, and 10 meV an atom lower than without spin, but that state isn't used.", "method": "Plane-wave PAW DFT. rev-vdW-DF2 made the structures and vibrations, from starts that learned potentials proposed, and r²SCAN+rVV10, optB88-vdW and RPBE are single points on those structures. optB88-vdW is close kin to rev-vdW-DF2, so their agreement shows little, and RPBE has no dispersion, so it binds large fragments too weakly. A star marks what is adsorbed. Each fragment is alone in its cell on a clean face, where a film that grows is crowded and rough. Energies are electronic, with no zero-point energy unless they say so. The slab is Ti54Si36, with its lowest 48 atoms held, in a cell of 1.44 nm² by 22.5 Å, with a dipole correction. Its k-mesh is 2×2 shifted for structures and 3×3 shifted for energies, which are extrapolated from a Gaussian smearing of 0.2 eV. Each energy had a search for lower electronic states. rev-vdW-DF2's also tested for a magnet, and the other methods have spin only where it found one. Free molecules and solids were relaxed in rev-vdW-DF2 too, in cells and meshes of their own, and each method has one cutoff for them and the slab. Atoms count as bonded within 1.22 times the sum of their covalent radii plus 0.1 Å, and hollows of different stacking aren't told apart. Wavenumbers are with the slab held still, so by the reduced mass the stretch of a bond to one of its atoms is too low, by up to about half where that atom is much the lighter.", "search": "The learned potential PET-MAD relaxed 40 starts, which were made by bringing the free molecule down onto the face, and as that could put its centre on the slab, 24 more that were docked. It then tried 16 changes to the lowest. Another learned potential relaxed 48 more starts. DFT relaxed 3 of the proposed structures.", "known_errors": ["Against 9 binding energies of H, O and small molecules on Ru, Rh and Ir, derived from measurements, the mean absolute error was 0.33 eV (29% of the mean size) in rev-vdW-DF2, 0.49 (43%) in r²SCAN+rVV10, 0.33 (29%) in optB88-vdW and 0.29 (25%) in RPBE. In rev-vdW-DF2, all of them were too strong. RPBE's error is mostly that of NH₃ and two alkanes, which it binds too weakly or not at all. In rev-vdW-DF2, 7 differences between them of over 0.2 eV (0.61 on average) were 25% off, and 100% had the right sign. So rev-vdW-DF2 missed our pass mark (0.2 eV and 25%, with differences under 50% off and 85% right in sign). Trends between faces are barely tested. No measured case had a halogen, a precursor or a large ligand, or was on Mo or a compound.", "A random 75 early fragments were searched again, about three times as hard and from another seed. In rev-vdW-DF2 that found a state over 0.1 eV lower (3% of a mean formation energy) in 6 of them, by at most 0.8 eV. The larger ones among them had had about 50 to 65 starts on PET-MAD, where later ones have 112."], "first_starts_that_became_something_else_on_PET-MAD": {"2 O*": 38}, "adsorption_energy_eV": {"reaction": "O2(g) → O2*", "unpaired_electrons_in_the_gas": 2, "rev-vdW-DF2": -2.42, "r²SCAN+rVV10": -2.26, "optB88-vdW": -2.51, "RPBE": -1.82, "range": "0.69 eV, 31% of their mean size (0.25 eV without RPBE)", "signs": "agree"}, "formation_energy_eV": {"reaction": "2 H2O(g) → O2* + 2 H2(g)", "rev-vdW-DF2": 2.43, "r²SCAN+rVV10": 2.71, "optB88-vdW": 2.26, "RPBE": 2.9, "range": "0.64 eV, 25% of their mean size (0.45 eV without RPBE)", "signs": "agree"}, "desorption": {"about": "Whole, by detailed balance with an ideal gas, assuming that every collision sticks with no barrier, on 15 sites a nm². It may react sooner. The adsorbate's atoms vibrate harmonically on a rigid slab, with imaginary modes and those under 50 cm⁻¹ raised to that, which understates the entropy of what is loosely bound.", "°C": [200, 300, 400], "rev-vdW-DF2_zero_point_change_on_adsorbing_eV": 0.05, "free_energy_of_adsorption_at_10_Pa_eV": {"rev-vdW-DF2": [-1.21, -0.96, -0.72], "r²SCAN+rVV10": [-1.05, -0.8, -0.56], "optB88-vdW": [-1.3, -1.05, -0.81], "RPBE": [-0.61, -0.37, -0.12]}, "log10_rate_constant_per_s": {"rev-vdW-DF2": [-8.7, -4.3, -1.3], "r²SCAN+rVV10": [-7.0, -2.9, -0.1], "optB88-vdW": [-9.6, -5.1, -2.0], "RPBE": [-2.4, 0.9, 3.2], "range": [7.2, 6.0, 5.2], "range_without_RPBE": [2.6, 2.2, 1.9]}}, "in_rev-vdW-DF2": {"bonded": "O to 1 Si; O to 1 Ti", "bonds_to_the_slab_Å": {"O1–Si(s)": [1.76], "O2–Ti(s)": [1.84]}, "own_bonds_Å": {"O1–O2": 1.45}, "bader_charge_e": -1.3, "bader_charges_e": {"O1": -0.74, "O2": -0.56}, "work_function_eV": {"clean": 4.54, "with_it": 4.95}, "d_band_centre_of_the_bonded_atoms_when_clean_eV": 0.95, "moment_of_the_cell_μB": {"clean": 2.07, "with_it": 1.44}, "largest_move_of_a_slab_atom_Å": 0.46, "wavenumbers_cm-1": "113 197 205 443 509 815", "structure_Å": "O1 0.00 0.00 2.09; O2 -1.23 -0.71 1.77; Si(s) 0.57 0.33 0.46; Ti(s) -1.78 -1.03 0.05"}, "doubts": ["Some of these results are doubtful; see the notes after them."], "notes_on_the_results": {"doubts": ["It has no spin in r²SCAN+rVV10, which would make the slab a stronger magnet. Its energy includes rev-vdW-DF2's change with spin less the clean slab's, of -0.01 eV.", "It had the program's warning on its electronic state: unconfirmed state.", "In DFT 2 of its 3 starts didn't stay whole, and the lowest of those became 2 O*, so this minimum may be a high and short-lived one, whose energy is no guide to how strongly the face binds it."]}, "run_times": ["a search for a fragment's poses with the learned potential PET-MAD (92 atoms): 434 s on 16 vCPUs (AMD EPYC).", "relaxations with a learned potential, and not DFT (92 atoms): 6 s on one shared H100.", "rev-vdW-DF2 relaxation of a slab, 4 runs (90 to 92 atoms): 360 to 957 s each on 16 vCPUs (AMD EPYC).", "rev-vdW-DF2 single point on a slab, with a search for lower electronic states, 5 runs (90 to 92 atoms): 44 to 2,087 s each on 16 vCPUs (AMD EPYC, Intel Xeon).", "r²SCAN+rVV10 single point on a slab, with a search for lower electronic states, 2 runs (90 to 92 atoms): 187 to 247 s each on 16 vCPUs (AMD EPYC, Intel Xeon).", "optB88-vdW single point on a slab, with a search for lower electronic states, 2 runs (90 to 92 atoms): 1,603 to 2,773 s each on 16 vCPUs (Intel Xeon).", "RPBE single point on a slab, with a search for lower electronic states, 2 runs (90 to 92 atoms): 799 to 890 s each on 16 vCPUs (AMD EPYC).", "rev-vdW-DF2 force constants of an adsorbate by finite differences in the DFT code (92 atoms): 1,237 s on 16 vCPUs (Intel Xeon)."]}